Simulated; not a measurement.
{"formula": "La2Ni2Cu3", "space_group": "C2/m", "property": "Bader charges", "method": {"name": "r²SCAN, with Bader's analysis of the density", "program": "our DFT code", "known_error": "In our tests on over 100 crystals, our DFT code's and VASP's mean charges of an element differed by 0.01 e in the median, and by about 0.3 e at most, in perchlorates, where our DFT code's match a calculation with all the electrons."}, "notes": ["Sites are numbered by element in the order of the structure's list, and are given only where an element's atoms differ by 0.05 e or more.", "A Bader charge is not an oxidation state: in a salt it's usually smaller, and in an alloy it also counts how the atoms share the space.", "Our own script averages the atoms' charges, and gives any maximum of the density on a bond between two like atoms of a non-metal or metalloid to those atoms.", "Electrons between the atoms, as in an electride, count as an atom's unless the density has a maximum there."], "values": {"mean_charges_e": {"La": 1.4, "Ni": -0.71, "Cu": -0.46}, "charges_of_unlike_sites_e": {"Cu1": -0.34, "Cu2": -0.52}, "mean_basin_volumes_Å3": {"La": 23.2, "Ni": 17.0, "Cu": 17.7}}, "structure": {"cell": {"a": 10.169, "b": 4.108, "c": 6.552, "beta": 103.14}, "sites": [["La", "4i", 0.3323, 0, 0.2958], ["Ni", "4i", 0.0604, 0, 0.3686], ["Cu", "2a", 0, 0, 0], ["Cu", "4i", 0.4067, 0, 0.8214]], "relaxed_in": "r²SCAN", "starting_structure": "a calculated one from the Alexandria database"}, "ground_state": {"method": "r²SCAN", "program": "our DFT code", "energy_above_hull_meV_per_atom": 28, "magnetic_order": "none"}, "run_times": {"this_property": ["Our DFT code, r²SCAN single point with Bader charges (7 atoms, 768 k-points): 21 s on 16 vCPUs (AMD EPYC)."]}}